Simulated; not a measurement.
{"formula": "LaNiSb", "space_group": "P6_3/mmc", "property": "shifts of the vibrations at Γ with pressure", "method": {"name": "harmonic modes at Γ, from force constants by perturbation theory in r²SCAN, in cells with 2% less and more volume, with the shape and atoms relaxed", "program": "The DFT code, with our own scripts for the modes and their slopes", "known_error": "In our only test on a metal, Sb, the slope was nearly twice the measured one, while in 14 insulators without moments, half of 62 measured slopes, all under 10 cm⁻¹ per GPa, were met within 0.4."}, "notes": ["A Grüneisen parameter is −d ln ν/d ln V, and a slope is that times the frequency over the bulk modulus, both at zero pressure and 0 K.", "A line whose frequency is imaginary or zero is given no shift.", "In our tests, two codes' Grüneisen parameters differed by up to 0.15 for lines above 170 cm⁻¹, and mostly by up to 0.4 for those from 90 to 150, and none under 90 was compared. For a line near 90 cm⁻¹ that pressure softens fast, they were −5.9 and −4.4.", "In our tests on 20 non-magnetic metals in r²SCAN, 1.5 times the k-points along each axis changed the highest line's Grüneisen parameter by 3% or less in 18, and by 10 and 14% in the other two.", "A negative frequency is an imaginary one.", "The k-points can move a metal's low modes far: in our tests a denser mesh raised one by half in one metal, and made a large imaginary one real in another.", "The values leave out spin–orbit coupling."], "caution": "Some of these results are doubtful; see the notes after them.", "values": {"highest_mode_slope_cm-1_per_GPa": 4.3, "highest_mode_gruneisen_parameter": 1.71, "least_gruneisen_parameter_of_modes_from_50_cm-1": 0.1, "modes": [{"frequency_cm-1": -15, "symmetry": "A2u", "allowed_in": "infrared", "gruneisen_parameter": null, "slope_cm-1_per_GPa": null, "kinetic_energy_and_motion": "Ni 81%"}, {"frequency_cm-1": 70, "symmetry": "B1g", "allowed_in": "neither Raman nor infrared", "gruneisen_parameter": 0.1, "slope_cm-1_per_GPa": 0.0, "kinetic_energy_and_motion": "Ni 81%, Sb 19%"}, {"frequency_cm-1": 78, "symmetry": "E2g", "allowed_in": "Raman", "gruneisen_parameter": 2.4, "slope_cm-1_per_GPa": 2.2, "kinetic_energy_and_motion": "Sb 59%, Ni 41%"}, {"frequency_cm-1": 87, "symmetry": "E2u", "allowed_in": "neither Raman nor infrared", "gruneisen_parameter": 2.1, "slope_cm-1_per_GPa": 2.1, "kinetic_energy_and_motion": "La 100%"}, {"frequency_cm-1": 111, "symmetry": "E1u", "allowed_in": "infrared", "gruneisen_parameter": 2.4, "slope_cm-1_per_GPa": 3.1, "kinetic_energy_and_motion": "La 55%, Ni 24%, Sb 20%"}, {"frequency_cm-1": 116, "symmetry": "B1g", "allowed_in": "neither Raman nor infrared", "gruneisen_parameter": 1.2, "slope_cm-1_per_GPa": 1.7, "kinetic_energy_and_motion": "Sb 81%, Ni 19%"}, {"frequency_cm-1": 129, "symmetry": "A2u", "allowed_in": "infrared", "gruneisen_parameter": 2.0, "slope_cm-1_per_GPa": 3.0, "kinetic_energy_and_motion": "La 50%, Sb 49%"}, {"frequency_cm-1": 129, "symmetry": "B2u", "allowed_in": "neither Raman nor infrared", "gruneisen_parameter": 2.3, "slope_cm-1_per_GPa": 3.5, "kinetic_energy_and_motion": "La 100%"}, {"frequency_cm-1": 210, "symmetry": "E1u", "allowed_in": "infrared", "gruneisen_parameter": 1.74, "slope_cm-1_per_GPa": 4.3, "kinetic_energy_and_motion": "Ni 57%, Sb 41%; stretches Ni–Sb"}, {"frequency_cm-1": 213, "symmetry": "E2g", "allowed_in": "Raman", "gruneisen_parameter": 1.71, "slope_cm-1_per_GPa": 4.3, "kinetic_energy_and_motion": "Ni 59%, Sb 41%; stretches Ni–Sb"}], "bulk_modulus_GPa": 85, "percent_change_of_axes_for_1_percent_of_volume": {"a": 0.24, "c": 0.53}}, "structure": {"cell": {"a": 4.396, "c": 8.54}, "sites": [["La", "2a", 0, 0, 0], ["Ni", "2c", "1/3", "2/3", 0.25], ["Sb", "2d", "1/3", "2/3", 0.75]], "relaxed_in": "r²SCAN", "starting_structure": "a calculated one from the Materials Project"}, "ground_state": {"method": "r²SCAN", "program": "dft", "energy_above_hull_meV_per_atom": 55, "magnetic_order": "none"}, "notes_on_the_results": {"notes": ["If it's really a metal, free electrons largely hide the infrared lines.", "The lowest frequency is too near zero to tell whether the crystal would distort, since for such a vibration a real one under 20 cm⁻¹ can't be told from an imaginary one.", "Its harmonic spectrum, by frozen waves, has a mode of 14i cm⁻¹ at Γ, so the crystal may distort at 0 K, and all of this is for the undistorted structure."]}, "run_times": {"this_property": ["r²SCAN relaxation in a fixed cell, 5 runs (6 atoms, 726 k-points, 1 step): 5 to 13 s each on 16 vCPUs, summing to 40 s.", "r²SCAN DFPT Γ-point phonons with their ground state, 3 runs (6 atoms, 726 k-points): 5.2 to 7.0 min each on 16 vCPUs (Intel Xeon), summing to 18 min.", "Together these used 4.9 vCPU-hours."]}}